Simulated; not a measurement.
{"formula": "CuGaS2", "space_group": "I-42d", "property": "point defect", "of": {"defect": "Mg on Cu's site"}, "method": {"name": "HSE06 supercell at one k-point, with the atoms held where r²SCAN left them after a search in PBEsol, and corrected for its size", "program": "VASP 6.6.1, with our DFT code for the band gap and the permittivities, and pydefect 0.10.1 for the correction", "known_error": "Twenty donors' levels were 0.13 eV from measured ones on average, but the eight deeper than 0.1 eV were 0.3 off and the worst 1.2."}, "notes": ["Charges from +1 to −1 were calculated, in a supercell of 48 atoms whose images lie 9.9 Å apart. There, at one mean-value k-point, away from Γ, VASP relaxed nine defect structures with PBEsol, and then, with r²SCAN, the best at each charge that the defect held. A relaxation stops, often at its first step in the second functional, once it is predicted to gain under 4 meV more in the first or 8 meV in the second, and that gain is counted. One that runs out of steps may have up to 50 meV left. The size correction (after Kumagai and Oba) uses a static permittivity of 9.5 to 10.2 by axis.", "A DX centre isn't ruled out, since the search has missed that deep state of charge −1 in other such donors. Only the nearest neighbours are listed, so longer bonds may be left out.", "A shallow level's depth isn't the hybrid's own, since the model takes its mass and permittivity from the study in r²SCAN.", "The remaining notes are on the crystal's structure and ground state.", "r²SCAN puts Cu's and Ag's filled d levels too high, so such a compound's gap is typically 0.6 to 1.1 eV too narrow, and can close."], "caution": "Some of these results are doubtful; see the notes after them.", "structure": {"cell": {"a": 5.319, "c": 10.511}, "sites": [["Cu", "4a", 0, 0, 0], ["Ga", "4b", 0, 0, 0.5], ["S", "8d", 0.25, 0.25, 0.125]], "relaxed_in": "r²SCAN", "starting_structure": "a measured one from the Crystallography Open Database"}, "values": {"host_band_gap_eV": 2.15, "stable_charges": [1, 0], "further_charges_may_be_stable": true, "transition_levels": [{"charges": "+1/0", "above_valence_band_eV": 2.12, "below_conduction_band_eV": 0.03, "kind": "shallow donor"}]}, "ground_state": {"method": "r²SCAN", "program": "our DFT code", "energy_above_hull_meV_per_atom": 0, "magnetic_order": "none"}, "notes_on_the_results": {"notes": ["VASP then ran HSE06 on three of the defect's structures and on the perfect cell, with the atoms held. Those are the states that were stable in r²SCAN or might become so, and the hybrid hasn't tested any other charge. The valence-band top is the perfect cell's highest level, moved by r²SCAN's step from its k-point to the true top, and the gap of 2.1 eV is HSE06's by our DFT code.", "As the Fermi level rises through the gap, the defect's charge goes from +1 to 0. (+1/0) is shallow: no deeper state of its electron was found, and a hydrogen-like model with a calculated band mass of 0.19 free-electron masses binds it by roughly 0.027 eV. No negative state was found to be stable in the gap (though the crossing (+1/−1) lies only 0.24 eV inside the conduction band).", "Counting from the valence-band top, the study from r²SCAN's energies, in the same gap, has (+1/0) shallow, about 0.027 eV from the conduction-band bottom by a hydrogen-like model.", "At a charge of +1, it has 4 S at 2.40 Å, where Cu had 4 S at 2.29 Å.", "In HSE06 some of the charge is in a band at a charge of 0, so that state is left out.", "These further numbers aren't settled. A state at a charge of 0 isn't counted, since some of the charge is in a band. If it is counted, then by HSE06's own states, at +1, 0 and −1, (+1/0) lies 0.59 eV inside the conduction band. The energy of so spread an electron depends on the cell. At its one k-point, the perfect crystal's lowest empty level lies 0.89 eV above the conduction-band bottom, and the electron gains up to 0.15 eV by exchange with itself."]}, "run_times": {"this_property": ["Our DFT code, r²SCAN single point (8 atoms, 75 k-points): 6 s on 4 vCPUs (AMD EPYC).", "Our DFT code, HSE06 single point (8 atoms, 5×5×5 k-mesh): 29 s on 16 vCPUs (AMD EPYC).", "Our DFT code, r²SCAN single point with band energies (8 atoms, 147 k-points, bands at 4 k-points): 5 s on 4 vCPUs (AMD EPYC).", "Our DFT code, r²SCAN DFPT Γ-point phonons, permittivity and Born charges with their ground state (8 atoms, 147 k-points, 147-point k-mesh for the density and further k-points of its own for the field's response): 31 s on 16 vCPUs (AMD EPYC).", "pydefect, finite-size charge corrections, 14 runs: 2 to 3 s each on 4 vCPUs, summing to 31 s.", "Its runs, timed or not, include those on the perfect crystal, and the semilocal search for the defect's structures."]}}